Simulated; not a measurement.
{"formula": "Ta3N5", "space_group": "Cmcm", "property": "point defect", "of": {"defect": "Pm on Ta's site", "site": ["Ta", "4c", 0, 0.1968, 0.25]}, "method": {"name": "r²SCAN supercell at one k-point, searched from several starting structures in PBEsol, corrected for its size, and set against HSE06's band edges, with the energies of the states that are stable or nearly so from a larger supercell of 160 atoms, with the 4f electrons of Pm held in the core, as many as Pm³⁺ has", "program": "VASP 6.6.1, with our DFT code for the band edges and the permittivity, and pydefect 0.10.1 for the correction", "known_error": "This sort of defect wasn't checked systematically, but donors' levels deeper than 0.1 eV were 0.4 eV from measured ones on average, and anion vacancies' 0.6 eV; any level at which the 4f shell of Pm gains or loses an electron is missing, and so is any charge that needs one; formation energies were 0.5 eV off for Schottky and Frenkel pairs, nearly all in halides, and a like calculation of neutral oxygen vacancies was 0.8 eV off; those tests had no larger supercell."}, "notes": ["The 4f electrons of Pm are held in the core, so any band edge, level or trapping that they would bring is left out.", "The remaining notes are on the crystal's structure and ground state.", "The gap in r²SCAN is typically 20 to 30% too narrow, by our tests."], "caution": "Some of these results are doubtful; see the notes after them.", "structure": {"cell": {"a": 3.873, "b": 10.26, "c": 10.296}, "sites": [["Ta", "4c", 0, 0.1968, 0.25], ["Ta", "8f", 0, 0.1334, 0.56], ["N", "4c", 0, 0.7631, 0.25], ["N", "8f", 0, 0.047, 0.1188], ["N", "8f", 0, 0.3079, 0.0741]], "relaxed_in": "r²SCAN", "starting_structure": "a measured one from the Crystallography Open Database"}, "values": {"host_band_gap_eV": 2.24, "stable_charges": null, "transition_levels": [{"charges": "+2/+1", "above_valence_band_eV": 0.82, "below_conduction_band_eV": 1.42}, {"charges": "+1/0", "above_valence_band_eV": null, "below_conduction_band_eV": null}, {"charges": "0/-2", "above_valence_band_eV": null, "below_conduction_band_eV": null}], "formation_energy_with_fermi_level_at_valence_band_top_eV": {"+2": 2.14, "+1": 2.96, "0": null, "-2": 5.79}, "formation_energy_with_fermi_level_in_mid_gap_eV": null, "growth_for_these_energies": {"chemical_potentials_from_elements_at_0_K_eV": {"Pm": -3.03, "Ta": -1.7}, "in_equilibrium_with": ["solid TaN from the Materials Project", "solid PmTa₂N₄ from Alexandria"]}, "unpaired_electrons_outside_4f_shells": {"+2": 0, "+1": 1, "0": 0, "-2": 0}}, "ground_state": {"method": "r²SCAN", "program": "our DFT code", "energy_above_hull_meV_per_atom": 0, "magnetic_order": "none"}, "notes_on_the_results": {"notes": ["Charges from +2 to −2 were calculated, in a supercell of 80 atoms whose images lie 10.3 Å apart. There, at one mean-value k-point, away from Γ, VASP relaxed 40 defect structures with PBEsol, and then, with r²SCAN, the best at each charge that the defect held. A relaxation stops, often at its first step in the second functional, once it is predicted to gain under 4 meV more in the first or 8 meV in the second, and that gain is counted. One that runs out of steps may have up to 50 meV left. The size correction (after Kumagai and Oba) uses a static permittivity of 33 to 56 by axis. Each of two sites of Ta had its own search through the charges. The numbers here are for the site Ta1, on which the defect costs least in PBEsol at a charge of −2.", "Aligned by the mean electrostatic potential, HSE06's valence-band top lies 0.43 eV below r²SCAN's, and its conduction-band bottom 0.22 eV above r²SCAN's, whose gap is 1.58 eV with the supercell's settings. These values leave out spin–orbit coupling, which hardly changes the ground state's gap. Unless it is said below, a deep level stays put while those edges move, so its depth changes by that edge's shift.", "With r²SCAN, VASP also relaxed the states that are stable or nearly so in a larger supercell, of 160 atoms whose images lie 12.9 Å apart, and corrected them likewise. That changed their energies by +0.63 eV at +2, +0.53 eV at +1, +0.40 eV at 0 and −0.07 eV at −2. The results include those changes, while the structures, the relaxation that follows a capture and any other state's energy are the first cell's. Counting from the valence-band top, the first cell alone gave (+2/+1) at 0.92 eV; (+1/−2) unsettled at 1.14 eV. A still larger cell might move (+2/+1) by up to as much again, either way.", "At a charge of −2, it has 6 N at 2.22 to 2.37 Å, where Ta had 6 N at 2.05 to 2.14 Å. At a charge of +1, with one unpaired electron and 77% of the atoms' spin on two N, it has 6 N at 2.32 to 2.45 Å, where Ta had 6 N at 2.05 to 2.14 Å, and lies 0.3 Å off the site, and 2 N atoms have moved 0.7 Å away from the defect's site. At a charge of +2, it has 6 N at 2.34 to 2.47 Å, where Ta had 6 N at 2.05 to 2.14 Å, and lies 0.4 Å off the site, and 2 N atoms have moved 0.8 Å away from the defect's site.", "By these energies the crystal can't form from N₂ at 1000 K and 1 bar (−1.03 eV for N), so the growth that needs the least of that gas is taken, whether or not it is the best.", "The following capture's numbers are only for information, and aren't settled, since the energy of one of its two charges isn't. At a charge of 0 the defect can capture a hole from the valence-band top, which frees 1.23 eV. The atoms then move, by 2.4 amu^½ Å in mass-weighted distance, and give 0.71 eV to phonons, so the emission peaks at 0.52 eV. Of that relaxation, 0.12 eV is the correction for the cell's size, mostly for the ions' polarisation beyond it. The motion and its forces are only those within the cell. By the forces that set off that motion, the phonons' mean energy is 75 meV, and so the Huang–Rhys factor is 9.4. That makes the band 0.54 eV wide at half its height in the cold, and 0.57 eV at 300 K. The two states' parabolas cross 0.10 eV up, which is the classical barrier to capture without light. Any error in HSE06's gap passes into these energies. This capture is at the level (+1/0), 1.23 eV above the valence-band top and 1.01 eV below the conduction-band bottom. That isn't among the levels above, since the state at a charge of 0 misses being stable by 0.28 eV where it comes nearest. In that state, it has 6 N at 2.31 to 2.43 Å, where Ta had 6 N at 2.05 to 2.14 Å, and lies 0.3 Å off the site.", "The levels on the other site are only for information, and are from r²SCAN's energies in the first supercell, counted from HSE06's valence-band top. On Ta2 it costs 0.31 eV more in mid-gap, and has (0/−2) at 1.08 eV.", "These further numbers aren't settled. By r²SCAN's own states, at +2, +1, 0 and −2, (+1/−2) lies 0.94 eV above the valence-band top. With a calculated band mass of 0.57 free-electron masses, a hydrogen-like model would bind the hole at a charge of −1 by roughly 0.018 eV.", "The closed shell at a charge of 0 came out unstable beside a stable open one, from whose structure it wasn't started. So a lower form or spin of it may have been missed, and its energy and levels aren't settled. That charge may be the lowest in mid-gap, so the energy there isn't settled. A charge of −1 may be stable too, since there is only a bound on its energy.", "These numbers aren't settled, and are only for information. The charges that came out stable are +2, +1 and −2. With the Fermi level at the valence-band top, the formation energy came out at 4.18 eV at a charge of 0. Counted from the valence-band top, the runs put the level (+1/−2) at 0.94 eV. In mid-gap the formation energy came out at 3.56 eV.", "This Pm has no valence electron left to give once the defect's charge is −2, so at +2 the further holes are on the host's atoms, some of which may have formed a new bond. At a charge of +2 and +1 the larger supercell changed the energy by far more than is usual, so the two cells may have relaxed to different structures, and the energies and levels there are less sure. Only the nearest neighbours are listed, so longer bonds may be left out. An element's sites are numbered in the order in which the structure lists them."]}, "run_times": {"this_property": ["Our DFT code, r²SCAN single point (16 atoms, 48 k-points): 7 s on 4 vCPUs (AMD EPYC).", "Our DFT code, HSE06 single point with band energies (16 atoms, 81 k-points, bands at 10 k-points): 2.4 min on 16 vCPUs (AMD EPYC).", "Our DFT code, r²SCAN single point with band energies (16 atoms, 96 k-points, bands at 4 k-points): 10 s on 4 vCPUs (AMD EPYC).", "Our DFT code, r²SCAN DFPT Γ-point phonons, permittivity and Born charges with their ground state (16 atoms, 80 k-points, further k-points of its own for the field's response): 58 s on 16 vCPUs (Intel Xeon).", "pydefect, finite-size charge corrections, 38 runs: 2 to 5 s each on 4 vCPUs, summing to 1.7 min.", "Its runs, timed or not, include those on the perfect crystal, and any on an element, but not those behind its hull of competing phases."]}}